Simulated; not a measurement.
{"formula": "PdH2Br6", "space_group": "C2/c", "property": "refractive index and optical absorption", "method": {"name": "r²SCAN+rVV10 by independent particles, moved to HSE06's gap, without excitons, local fields, phonons or spin–orbit coupling", "program": "dft", "known_error": "In our tests on 54 crystals with direct gaps over 1.2 eV, it missed the refractive index measured below the gap by 3% on average, while Abbe numbers were about a quarter too high, and absorption near the edge was often only half the measured."}, "notes": ["Local fields would lower the index and the absorption most for light polarised perpendicular to its chains.", "The onsets share the error of HSE06's gap. In our tests on nine compounds of Pd, Pt or Ir without moments, none an oxide, fluoride or chloride, HSE06 missed the measured gap by 0.3 eV on average, either way.", "Coordinates of k are in the reciprocal axes of the conventional cell."], "caution": "Some of these results are doubtful; see the notes after them.", "structure": {"cell": {"a": 15.157, "b": 5.931, "c": 11.278, "beta": 102.47}, "sites": [["Pd", "4e", 0, 0.1359, 0.25], ["H", "8f", 0.1772, 0.3811, 0.3523], ["Br", "8f", 0.0462, 0.1617, 0.4704], ["Br", "8f", 0.1588, 0.1279, 0.2346], ["Br", "8f", 0.1647, 0.5471, 0.4498]], "relaxed_in": "r²SCAN+rVV10", "starting_structure": "a calculated one from the Alexandria database"}, "values": {"refractive_index_at_long_wavelengths": 2.52, "electronic_permittivity": 6.37, "refractive_index_at_589_nm": 4.09, "refractive_index_at_589_nm_by_polarisation": {"at 30° from c": 2.57, "at 18° from a": 4.45, "along b": 4.86}, "birefringence_at_long_wavelengths": 0.552, "birefringence_at_589_nm": 2.293, "abbe_number": null, "onset_of_direct_absorption_at_1_per_μm_eV": 1.93, "onset_above_band_gap_eV": 0.2, "onset_of_direct_absorption_at_10_per_μm_eV": 2.11, "direct_absorption_at_589_nm_per_μm": 9.4, "efficiency_of_an_ideal_solar_cell_0.5_μm_thick_by_direct_absorption_percent": 22.5}, "ground_state": {"method": "r²SCAN+rVV10", "program": "dft", "energy_above_hull_meV_per_atom": 124, "magnetic_order": "none"}, "notes_on_the_results": {"notes": ["Every transition is moved up by 0.72 eV, which makes the least direct gap 1.75 eV, as in HSE06. That is also its band gap, to within 0.02 eV.", "The transition across r²SCAN+rVV10's least direct gap, at the zone-boundary point k = (1, 0, 0), is weak: its Kane energy 2|p|²/m is 0.06 eV, as a mean over polarisations. The first transition at that point whose mean Kane energy is 1 eV or more lies 0.24 eV higher.", "The polarisations' onsets lie close together: their spread, from where one reaches 1 per μm to where all do, is 0.08 eV.", "Up to 9 eV, the mean ε₂, smoothed by 0.1 eV, has 5 peaks, of which the lowest in energy and the most prominent are 13 at 2.3 eV, 3.0 at 4.2 eV, 1.9 at 5.2 eV and 4.2 at 7.3 eV.", "Light of 589 nm lies above the direct gap, so the index there is the real part of a complex one, which we haven't tested and which can change fast with the wavelength. The mean index doesn't rise from 656 nm to 486, where it is 3.37 and 2.52, so it has no Abbe number.", "Sunlight (AM1.5G) offers 21.5 mA/cm² above the band gap of 1.74 eV, of which a film 500 nm thick on a mirror, with no reflection at its front, absorbs 17.1. With only the radiative loss of a perfect absorber with that gap, a film's efficiency would be 22.5%.", "Spin–orbit coupling, which is left out, narrows the band gap by 0.05 eV, and may move the onsets by as much.", "The remaining notes are on the crystal's structure and ground state.", "In our tests on compounds of Rh, Ir, Pd, Pt or Au with oxygen or a halogen, so narrow a gap in r²SCAN+rVV10 was typically 45 to 65% narrower than HSE06's, which may itself be too wide."]}, "run_times": {"this_property": ["HSE06 single point with band energies (18 atoms, 30 k-points, bands at 6 k-points): 14 s on 32 vCPUs (AMD EPYC).", "r²SCAN+rVV10 single point with independent-particle optics (18 atoms, 36 k-points, 161 bands, k·p interpolation between the k-points): 83 s on 4 vCPUs (Intel Xeon).", "r²SCAN+rVV10 single point with independent-particle optics (18 atoms, 36 k-points, 1 k-point for the optics, 38 empty bands): 14 s on 16 vCPUs (Intel Xeon).", "Together these used 17 vCPU-minutes."]}}